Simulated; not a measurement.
{"formula": "BaZr(BO3)2", "space_group": "R-3c", "property": "Seebeck coefficient against doping and temperature", "of": {"carriers": "electrons"}, "method": {"name": "Boltzmann equation at a constant relaxation time, on HSE06's bands with spin–orbit coupling, as our own script fitted them to its levels and r²SCAN's", "program": "The DFT code and BoltzTraP2 26.3.1", "known_error": "In our only tests with gaps over 1 eV in r²SCAN, on three oxides and TiCoSb, whose gaps reach 2.2 eV, it fell short of all 14 measured coefficients, typically by a third. Our checks add no k-points between the lines that a note describes, so a value can occasionally be off by several times what they show, above all where many bands cross near an edge, as in a supercell."}, "notes": ["Each mass is that of one parabolic band with as many electrons and the same conductivity or Seebeck coefficient.", "The values without an axis are for grains of all orientations side by side.", "While one sign of carrier conducts, the coefficient depends on how the relaxation time changes with energy, and not on its length. The second set of values has scattering in proportion to the density of states, which in doped crystals missed measurements by more, nearly always falling short, and sometimes had the wrong sign.", "The highest power factor is sought among the dopings of 10¹⁷ to 10²¹ per cm³ that give the coefficient the carriers' own sign, and leave the Fermi level within 0.5 eV of the gap.", "Doping only moves the Fermi level in the static crystal's bands, which is crude at 10²¹ per cm³. Phonon drag and polarons are left out, and whether the crystal can be so doped or so heated isn't calculated.", "The remaining notes are on the crystal's structure and ground state.", "The gap in r²SCAN is typically 20 to 30% too narrow, by our tests."], "structure": {"cell": {"a": 5.173, "c": 34.048}, "sites": [["Ba", "6a", 0, 0, 0.25], ["Zr", "6b", 0, 0, 0], ["B", "12c", 0, 0, 0.1309], ["O", "36f", 0.0347, 0.459, 0.2968]], "relaxed_in": "r²SCAN", "starting_structure": "a measured one from the Crystallography Open Database"}, "values": {"net_doping_per_cm3": [1e+18, 1e+19, 1e+20, 1e+21], "seebeck_coefficient_microvolt_per_K": {"300 K": [-546, -349, -165, -46], "600 K": [-639, -441, -248, -91], "900 K": [-700, -502, -307, -135]}, "seebeck_coefficient_with_scattering_by_density_of_states_microvolt_per_K": {"300 K": [-497, -301, -121, -5], "600 K": [-580, -383, -190, -26], "900 K": [-633, -435, -239, -59]}, "seebeck_coefficient_by_axis_microvolt_per_K": {"a": {"300 K": [-547, -350, -167, -48], "600 K": [-642, -444, -252, -94], "900 K": [-704, -506, -310, -137]}, "c": {"300 K": [-539, -342, -152, null], "600 K": [-614, -415, -220, null], "900 K": [null, null, null, null]}}, "conductivity_over_relaxation_time_1e18_per_ohm_m_s": {"300 K": [0.02, 0.2, 1.9, 15], "600 K": [0.017, 0.17, 1.7, 13], "900 K": [0.013, 0.13, 1.3, 9.9]}, "conductivity_over_relaxation_time_by_axis_1e18_per_ohm_m_s": {"a": {"300 K": [0.026, 0.26, 2.5, 20], "600 K": [0.023, 0.23, 2.2, 17], "900 K": [0.018, 0.18, 1.7, 14]}, "c": {"300 K": [0.0079, 0.079, 0.75, null], "600 K": [0.006, 0.06, 0.56, null], "900 K": [null, null, null, null]}}, "fermi_level_above_the_conduction_band_bottom_eV": {"300 K": [-0.1, -0.04, 0.04, 0.2], "600 K": [-0.26, -0.14, -0.01, 0.18], "900 K": [-0.45, -0.27, -0.09, 0.13]}, "conductivity_mass_in_electron_masses": {"300 K": [1.4, 1.4, 1.5, 1.9], "600 K": [1.6, 1.6, 1.7, 2.3], "900 K": [2.1, 2.1, 2.2, 2.8]}, "seebeck_mass_in_electron_masses": {"300 K": [1.5, 1.5, 1.5, 1.5], "600 K": [1.5, 1.5, 1.6, 1.6], "900 K": [1.7, 1.7, 1.7, 1.7]}, "highest_power_factor_over_relaxation_time_1e10_W_per_m_K2_s": {"300 K": 5.3, "600 K": 13, "900 K": 19}, "doping_at_that_power_factor_per_cm3": {"300 K": 1e+20, "600 K": 4e+20, "900 K": 6e+20}, "seebeck_coefficient_at_that_power_factor_microvolt_per_K": {"300 K": -141, "600 K": -153, "900 K": -167}, "gap_of_these_bands_eV": 6.04}, "ground_state": {"method": "r²SCAN", "program": "dft", "energy_above_hull_meV_per_atom": 0, "magnetic_order": "none"}, "notes_on_the_results": {"notes": ["The bands are r²SCAN's, corrected by a fit to HSE06's own levels at 34 k-points. Near the edges the fit misses a point that is left out of it by about 1 meV, on average.", "The bands have a gap of 6.04 eV, against a gap of 4.86 eV in r²SCAN with spin–orbit coupling.", "Within 0.3 eV of their bottom, the conduction bands have minima at Γ (one valley) and at the zone-boundary point k = (0, 0, 1.5) (one valley, 0.09 eV higher). Here k is in the reciprocal axes of the conventional cell. Valleys with a barrier of under 15 meV between them count as one. Where two bands cross, the interpolation can make the crossing look like a valley.", "The sums count the calculated bands' states within 1.2 eV of the band edges, with BoltzTraP2's limit on the Fermi function's argument (fd._FD_XMAX) set to 60. For the second set, our script finds the mean squared velocity at each energy in bins of 0.005 meV, on up to eight randomly shifted k-meshes.", "BoltzTraP2 interpolated the bands from 116 k-points that symmetry leaves distinct, and misses further points near the edges by about 1 meV. The crystal's lattice planes lie up to 11.3 Å apart, so each k-point near a band edge was put on a line of 16 across the zone, at right angles to those planes. As a check, the sums were repeated with lines of half as many, and with a Fourier series that is smoother from one line to the next, each time with other random shifts. That changes the given tables of Seebeck coefficients and conductivities by 5% or less, with a coefficient's size taken as at least 86 μV/K and at most 500. Any that it changes by over 5%, or doesn't give, is null, as is an axis's coefficient wherever its conductivity is. So is any mass or power factor that rests on one, or itself changes by over 10%, or whose best doping isn't settled."]}, "run_times": {"this_property": ["r²SCAN+SOC single point with band energies, 4 runs (20 atoms, 49 k-points): from 9 s (bands at 4 k-points) to 70 s (bands at 84 k-points) on 16 vCPUs, summing to 2.0 min.", "Gaussian-process model of a hybrid's correction to the bands, 3 runs: 1 s each on 4 vCPUs (Intel Xeon), summing to 3 s.", "HSE06+SOC single point with band energies, 2 runs (20 atoms, 16 k-points, light settings): 2.4 min (bands at 12 k-points) and 3.2 min (bands at 18 k-points) on 16 vCPUs (AMD EPYC).", "BoltzTraP2, band interpolation and Boltzmann transport, 3 runs (20 atoms, 20 bands): from 62 s (60 irreducible k-points) to 81 s (116 irreducible k-points) on 4 vCPUs (AMD EPYC), summing to 3.6 min.", "BoltzTraP2, band interpolation and search for valleys (20 atoms, 20 bands, 38 irreducible k-points): 5 s on 4 vCPUs (AMD EPYC).", "Together these used 2.3 vCPU-hours."]}}